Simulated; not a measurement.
{"formula": "Fe2Ge", "space_group": "P-3m1", "property": "electric field gradients and quadrupole couplings", "method": {"name": "r²SCAN", "program": "dft", "known_error": "In our tests on 74 crystals, none a known magnet or with a U, 83 quadrupole couplings lay typically 10% from the measured ones, but small ones can be far off, and in four salts with nearly degenerate d orbitals Fe's Mössbauer splittings were mostly 1.6 to 3 times too large."}, "notes": ["The gradients are for atoms at rest. Vzz is the tensor's principal value of largest size. A coupling is the size of eQVzz/h, for the isotope's tabulated quadrupole moment Q (Stone, IAEA, INDC(NDS)-0833, 2021). A site's number counts its element's sites in the structure's order.", "The gradients are those of the magnetic state, whose order, uneven filling of the orbitals or slight distortion can give a site a gradient or an asymmetry that the structure's symmetry forbids. Where it makes a site's atoms differ, the largest is given. An NQR line leaves out the hyperfine field of that order, which would split it.", "The remaining notes are on the crystal's structure and ground state.", "r²SCAN puts the magnetic metals Cr, Fe and Co too low in energy beside many of their compounds, so one that has been made can seem unstable, most of all where that element is among its competing phases.", "r²SCAN can give a metal moments that are too large, or that the real one lacks, and can choose the wrong order."], "caution": "Some of these results are doubtful; see the notes after them.", "structure": {"cell": {"a": 4.109, "c": 5.051}, "sites": [["Fe", "1a", 0, 0, 0], ["Fe", "1b", 0, 0, 0.5], ["Fe", "2d", "1/3", "2/3", 0.2033], ["Ge", "2d", "1/3", "2/3", 0.7131]], "relaxed_in": "r²SCAN", "starting_structure": "a calculated one from the Alexandria database"}, "values": {"sites": {"Fe1": {"Vzz_1e21_V_per_m2": -2.85, "asymmetry": 0.0}, "Fe2": {"Vzz_1e21_V_per_m2": -5.42, "asymmetry": 0.0}, "Fe3": {"Vzz_1e21_V_per_m2": 4.12, "asymmetry": 0.0}, "Ge": {"Vzz_1e21_V_per_m2": 3.76, "asymmetry": 0.0, "Vzz_axis": "along c (towards a neighbouring Fe)", "isotope": "73Ge", "quadrupole_coupling_size_MHz": 17.8, "highest_NQR_line_MHz": 2.97}}}, "ground_state": {"method": "r²SCAN", "program": "dft", "energy_above_hull_meV_per_atom": 107, "magnetic_order": "ferromagnetic"}, "notes_on_the_results": {"notes": ["By Löwdin's projections, Ge's p orbital along the axis of Vzz holds 1.06 electrons, and the two across it 1.13 each on average. These counts move charge from anions to cations, so they compare only between sites with like neighbours, and to about 0.03 electron. In our tests an imbalance of under 0.2 electron followed the gradient poorly.", "At Fe1, Fe2 and Fe3, a coarser mesh of k-points may change the gradient by up to a quarter, or by 0.04 × 10²¹ V/m² where it is small.", "The remaining notes are on the crystal's structure and ground state.", "Another structure of this formula, one built by analogy with a form of Ni₂Ge, in space group Pnma, lies 25 meV per atom below the crystal."]}, "run_times": {"this_property": ["r²SCAN single point with electric field gradients, 2 runs (6 atoms, spin-polarised): 40 s (3,159 k-points) and 62 s (6,174 k-points) on 16 vCPUs (AMD EPYC).", "r²SCAN single point (6 atoms, 1,152 k-points, spin-polarised): 55 s on 4 vCPUs (AMD EPYC).", "Together these used 31 vCPU-minutes."]}}